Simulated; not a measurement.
{"formula": "Rb2SnCl6", "space_group": "Fm-3m", "property": "surface energy and band edges", "of": {"face": "(1 1 0)", "termination": "2 Cl, with Rb2SnCl2 at 1.73 Å beneath it as cut"}, "method": {"name": "r²SCAN+rVV10 on a slab, with HSE06 for the band edges that are marked so", "program": "dft", "known_error": "In our tests on ten faces, ionisation energies were on average 0.4 eV off in HSE06 and 0.8 in r²SCAN, and up to 1.1 and 1.7 too low (MgO), and seven faces' affinities 0.3 and 0.4 eV off on average, and up to 0.9 and 1.2; the surface energy is untested."}, "notes": ["The band edges are the crystal's own, and leave out the face's states in the gap.", "The cut parts a slightly buckled plane of atoms, and a face that ends in the whole plane can have very different values.", "The cut breaks 16.9 Rb–Cl (3.54 Å) bonds per nm², for the two new faces together.", "The slab is bare and stoichiometric. A learned potential (PET-OMat) chose its cut and starting positions, from which r²SCAN+rVV10 relaxed it, with its middle held. A reconstruction may have been missed.", "The values leave out spin–orbit coupling.", "The remaining notes are on the crystal's structure and ground state.", "The gap of a halide in r²SCAN+rVV10 is typically 25 to 35% too narrow, by our tests."], "values": {"surface_energy_J_per_m2": 0.2, "ionisation_energy_eV": 7.68, "electron_affinity_eV": 4.75, "ionisation_energy_hse06_eV": 8.28, "electron_affinity_hse06_eV": 4.49, "gap_at_face_eV": 2.79, "filled_surface_states_above_valence_top_eV": 0.14, "tensile_surface_stress_averaged_over_directions_N_per_m": 0.0, "outer_atoms_move_out_from_slab_middle_A": {"Cl": -0.05}}, "structure": {"cell": {"a": 10.018}, "sites": [["Rb", "8c", 0.25, 0.25, 0.25], ["Sn", "4a", 0, 0, 0], ["Cl", "24e", 0.2438, 0, 0]], "relaxed_in": "r²SCAN+rVV10", "starting_structure": "a measured one from the Crystallography Open Database", "slab": {"atoms": 45, "thickness_A": 17.7, "surface_cell": {"a": 7.08, "b": 10.02, "gamma": 90.0}}}, "ground_state": {"method": "r²SCAN+rVV10", "program": "dft", "energy_above_hull_meV_per_atom": 0, "magnetic_order": "none"}, "run_times": {"this_property": ["The learned potential PET-OMat, first guess at the structure, which DFT may not use (9 atoms): 7 s on 4 vCPUs (AMD EPYC).", "The learned potential PET-OMat, screening and relaxations of candidate slabs, 3 runs (at most 128 atoms): from 48 s (1 face) to 5.2 min (7 faces) on 16 vCPUs (AMD EPYC), summing to 7.2 min.", "r²SCAN+rVV10 relaxation in a fixed cell, 6 runs (cell with vacuum): from 13 s (27 atoms, 9 k-points, 5 steps) to 65 s (72 atoms, 9 k-points, 4 steps) on 16 vCPUs (AMD EPYC), summing to 3.0 min.", "r²SCAN+rVV10 single point, 8 runs: from 7 s (9 atoms, 42 k-points) to 29 s (27 atoms, 4 k-points, cell with vacuum) on 4 vCPUs (AMD EPYC), summing to 2.5 min.", "r²SCAN+rVV10 single point, 4 runs (cell with vacuum): from 13 s (45 atoms, 2 k-points) to 42 s (72 atoms, 9 k-points) on 16 vCPUs (AMD EPYC), summing to 94 s.", "r²SCAN+rVV10 single point with band energies, 3 runs (cell with vacuum): from 17 s (36 atoms, 9 k-points, bands at 7 k-points) to 71 s (72 atoms, 9 k-points, bands at 15 k-points) on 16 vCPUs (AMD EPYC), summing to 2.2 min.", "r²SCAN+rVV10 single point with band energies, 2 runs (9 atoms, bands at 1 k-point): 5 s (3×3×3 k-mesh) and 6 s (4×4×4 k-mesh) on 4 vCPUs (AMD EPYC).", "HSE06 single point (9 atoms, 4×4×4 k-mesh): 11 s on 16 vCPUs (AMD EPYC).", "HSE06 single point, 3 runs (cell with vacuum): from 19 s (27 atoms, 4 k-points) to 73 s (45 atoms, 2 k-points) on 16 vCPUs (AMD EPYC), summing to 2.1 min.", "Together these used 4.5 vCPU-hours.", "These runs were for 3 cuts of its faces together."]}}